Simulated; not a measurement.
{"formula": "BaNiAl9", "space_group": "P6_3/mmc", "property": "electric field gradients and quadrupole couplings", "method": {"name": "r²SCAN", "program": "our DFT code", "known_error": "In our tests on 74 crystals, 83 quadrupole couplings of various elements lay typically 10% from the measured ones, and within 25% four times in five, though small ones can be far off."}, "notes": ["The gradients are for atoms at rest. Vzz is the tensor's principal value of largest size. A coupling is the size of eQVzz/h, for the isotope's tabulated quadrupole moment Q (Stone, IAEA, INDC(NDS)-0833, 2021). A site's number counts its element's sites in the structure's order.", "The gradient at Ni is less sure than the known error says. In our repeats of gradients over 0.3 × 10²¹ V/m² that passed our other checks, our DFT code's and VASP's sizes differed by over a quarter at 17 of 48 sites of Ni and 12 of 44 of Ir, against 4% of all others."], "caution": "Some of these results are doubtful; see the notes after them.", "values": {"sites": {"Ba": {"Vzz_1e21_V_per_m2": null}, "Ni": {"Vzz_1e21_V_per_m2": 0.66, "asymmetry": 0.0, "isotope": "61Ni", "quadrupole_coupling_size_MHz": 2.59, "highest_NQR_line_MHz": 1.3}, "Al1": {"Vzz_1e21_V_per_m2": 1.74, "asymmetry": 0.09, "Vzz_axis": "at right angles to c", "isotope": "27Al", "quadrupole_coupling_size_MHz": 6.18, "highest_NQR_line_MHz": 1.85}, "Al2": {"Vzz_1e21_V_per_m2": -1.03, "asymmetry": 0.64, "Vzz_axis": "towards a neighbouring Ni", "isotope": "27Al", "quadrupole_coupling_size_MHz": 3.66, "highest_NQR_line_MHz": 1.03}}}, "structure": {"cell": {"a": 7.616, "c": 8.088}, "sites": [["Ba", "2b", 0, 0, 0.25], ["Ni", "2c", "1/3", "2/3", 0.25], ["Al", "6h", 0.5206, 0.0412, 0.25], ["Al", "12k", 0.2123, 0.4246, 0.0125]], "relaxed_in": "r²SCAN", "starting_structure": "a guess, made by putting other elements into another crystal's structure, and relaxing or resizing it with learned potentials"}, "ground_state": {"method": "r²SCAN", "program": "our DFT code", "energy_above_hull_meV_per_atom": 16, "magnetic_order": "none"}, "notes_on_the_results": {"notes": ["In 10²¹ V/m², Vzz comes out as −0.08 (asymmetry 0.00) at Ba. That isn't given as a value, since it changes much with the k-points.", "By Löwdin's projections, Al1's p orbital along the axis of Vzz holds 0.64 electrons, and the two across it 0.71 each on average; Al2's p orbital along the axis of Vzz holds 0.77 electrons, and the two across it 0.70 each on average. These counts move charge from anions to cations, so they compare only between sites with like neighbours, and to about 0.03 electron. In our tests an imbalance of under 0.2 electron followed the gradient poorly.", "At Ni, a coarser mesh of k-points may change the gradient by up to a quarter, or by 0.04 × 10²¹ V/m² where it is small."]}, "run_times": {"this_property": ["Our DFT code, r²SCAN single point with electric field gradients, 2 runs (22 atoms): 8 s (294 k-points) and 13 s (648 k-points) on 16 vCPUs (AMD EPYC).", "Our DFT code, r²SCAN single point (22 atoms, 294 k-points): 14 s on 16 vCPUs (AMD EPYC).", "Together these used 9.3 vCPU-minutes."]}}